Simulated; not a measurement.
{"material": "amorphous SiO₂/largely crystalline HfO₂ with an oxide layer of 75% Sr and 25% Ba", "family": "dipole layers between amorphous silica and largely crystalline hafnia", "design": {"dopant": "Ba", "codopant": "Sr", "share": 75}, "added_cations_1e14_per_cm2": {"Ba": 1.81, "Sr": 5.44}, "method": "Learned potentials made this structure. NEP89 quenched the two films, and PET-MAD relaxed them, and then, with every mass set to 25 u, melted the middle of the stack at 5000 K, held it at 3200 K for 4.5 ps, cooled it to 1400 K in 9 ps and then to 100 K, and relaxed it. r²SCAN at 500 eV (PAW, Γ point, dipole correction) then relaxed it for up to 12 steps, towards 0.12 eV/Å. Atoms tagged 0 stayed where the potentials put them, and those tagged 2 moved as one body. The undoped stacks' and crystalline oxides' values were calculated beforehand in the DFT code, with the same PAW files. A threshold shift is the vacuum step of a blank, which is the same stack with a layer of HfO₂, less this stack's.", "check_against_measurements": "This method missed its check: for six elements, differences between mean shifts were 0.32 V off, where 0.25 was allowed and predicting no change gives 0.44. That supports a large change's direction, and not its size. The other quantities are unchecked. No measured shift was compared for Ba. Measured with Sr alone, in other stacks: the most negative of five caps of unknown dose (Kirsch et al., Applied Physics Letters, 2008), whose shifts were 0.25 to 0.6 V in size (Sivasubramani et al., VLSI Symposium 2007).", "limits": "There is no silicon channel, gate metal or fixed charge, and the layer was put at the interface by hand. The potentials have no explicit long-range electrostatics. PET-MAD's energies favour large dipoles more than r²SCAN's do, so it probably exaggerates differences between layers. The slab's free faces can set its gap. The melt's height is fixed by an assumed volume for each oxide, which the added thickness mostly repeats.", "note": "This is one small glass. Its step scatters from glass to glass by 0.6 to 1.2 V, depending on the layer, so only the mean of many is a prediction. A state's shares are as the DFT code divides it among the atoms, and another division would give other shares.", "zero_of_the_shifts": "The blank only adds HfO₂ to HfO₂, which should shift nothing, yet its vacuum step lies 0.26 ± 0.05 V from that of the stack with no layer, for an unknown cause. So the zero of these shifts is unsure by about that much, and those from the blank were mostly more negative than the measured ones.", "threshold_shift_of_all_cells_V": {"mean": -1.08, "standard_error": 0.088, "cells": 127, "mean_from_the_stack_with_no_layer": -0.823}, "r2SCAN": {"vacuum_step_hafnia_less_silica_eV": 0.133, "slab_gap_eV": 3.478, "highest_filled_state_shares": {"O": 0.94, "Si": 0.02, "Hf": 0.01, "Ba": 0.0, "Sr": 0.03}, "lowest_empty_state_shares": {"O": 0.69, "Si": 0.22, "Hf": 0.01, "Ba": 0.02, "Sr": 0.07}, "threshold_shift_V": -0.881, "largest_force_left_eV_per_angstrom": 0.089, "dopants": {"Ba": {"effective_coordination_number": 4.74, "oxygen_bond_angstrom": 2.693, "share_of_its_oxygens_on_Si": 0.89, "share_of_its_oxygens_on_Hf": 0.11}, "Sr": {"effective_coordination_number": 5.07, "oxygen_bond_angstrom": 2.54, "share_of_its_oxygens_on_Si": 0.6, "share_of_its_oxygens_on_Hf": 0.48}}, "Si_O_Si_bridges": 42, "oxygens_on_one_Si": 12, "O_O_bonds": 0}, "structure_from_the_learned_potentials": {"cell_angstrom": [10.5, 10.5, 29.0], "elements": "O Si Si O Si Si O O O O O O O O Si Si O Si O O Si O Si O O O O O O O O O Si Si Si Si O Si O O O O O O O O O Si Si Si O O Si O Si Si Si O O Si O Si O O O O O O O O Si O O O O Hf O Hf Hf O O Hf O O Hf O O O O O O O O O Hf O O O O Hf Hf O Hf Hf Hf O O Hf O Hf O O Hf Hf Hf O Hf O Hf Hf O Hf O O O O O O O O O O O O Hf O O Hf O O Hf Hf O O Ba Sr O O Ba Sr O O O O O O Sr Sr Sr Sr", "tags": "0011110101001001111010101000011110000011100111111000010001011110000010012121122121112112222211121212122112222122222112121111111221211112222112121111111111111111", "positions_angstrom": [[3.792, 8.636, 7.549], [7.759, 6.128, 5.816], [9.724, 1.159, 9.38], [4.918, 6.3, 12.148], [10.395, 8.792, 8.77], [2.268, 9.001, 10.659], [2.529, 9.743, 5.62], [4.0, 5.437, 9.768], [0.84, 8.974, 7.423], [9.603, 7.404, 8.721], [9.82, 1.981, 7.951], [0.315, 0.647, 5.931], [0.804, 8.715, 10.097], [5.934, 2.507, 5.525], [5.158, 8.145, 8.29], [6.175, 0.305, 11.762], [7.942, 4.022, 11.692], [3.254, 0.802, 8.977], [4.596, 0.29, 12.133], [5.305, 6.587, 7.908], [8.536, 8.057, 15.908], [7.894, 6.068, 7.427], [3.131, 0.902, 11.901], [7.062, 10.428, 5.479], [6.317, 2.872, 9.749], [6.581, 5.103, 5.367], [7.075, 1.338, 7.677], [5.059, 8.904, 5.242], [7.426, 7.683, 5.407], [5.114, 7.989, 9.905], [2.89, 7.569, 11.05], [6.229, 0.288, 10.087], [8.597, 5.444, 11.162], [0.003, 4.905, 5.954], [1.467, 10.311, 6.704], [2.9, 5.617, 5.749], [6.392, 8.9, 7.547], [5.436, 4.038, 5.833], [10.285, 3.942, 13.901], [9.19, 4.908, 9.684], [8.549, 1.775, 10.331], [0.161, 3.307, 5.801], [8.515, 2.015, 5.628], [7.604, 6.617, 11.005], [2.137, 10.042, 11.922], [0.521, 1.474, 10.228], [3.131, 1.687, 10.368], [7.382, 2.703, 10.983], [6.09, 1.45, 8.952], [7.073, 1.446, 6.059], [10.377, 5.223, 7.553], [4.625, 1.343, 8.257], [3.629, 8.592, 5.913], [9.41, 7.436, 14.667], [6.535, 8.962, 5.908], [9.963, 1.967, 6.331], [4.356, 5.309, 8.172], [2.653, 1.893, 13.021], [9.2, 5.596, 5.233], [0.515, 4.965, 12.887], [3.186, 9.812, 9.597], [4.34, 6.81, 10.777], [9.452, 10.103, 8.951], [1.372, 5.433, 5.281], [4.016, 4.548, 5.162], [2.956, 5.472, 7.374], [5.168, 4.098, 7.448], [2.117, 0.875, 7.778], [9.408, 7.475, 17.231], [3.246, 7.139, 5.341], [9.157, 5.873, 8.406], [6.685, 1.844, 12.162], [4.268, 7.481, 23.838], [2.518, 3.973, 18.22], [0.77, 10.295, 23.794], [5.88, 10.292, 19.599], [4.204, 9.162, 20.231], [0.77, 3.675, 22.304], [4.27, 8.927, 22.316], [6.955, 7.712, 15.737], [6.022, 5.09, 21.822], [2.573, 5.273, 19.692], [5.974, 4.107, 18.046], [2.4, 9.441, 17.925], [4.269, 3.674, 22.306], [7.805, 3.863, 20.127], [8.055, 1.989, 16.319], [6.022, 10.34, 21.832], [0.769, 5.04, 23.779], [7.767, 10.294, 23.793], [7.772, 5.042, 23.779], [2.52, 5.089, 21.823], [7.658, 6.378, 19.559], [10.231, 9.902, 17.916], [2.57, 10.462, 19.73], [7.767, 2.237, 23.834], [5.672, 9.546, 17.858], [7.767, 7.481, 23.837], [0.844, 1.193, 20.069], [6.019, 6.337, 23.409], [2.615, 0.407, 16.359], [4.268, 2.235, 23.837], [0.77, 8.928, 22.319], [0.813, 2.668, 18.618], [7.74, 2.925, 18.079], [2.52, 2.56, 22.021], [9.52, 7.814, 22.027], [7.769, 8.928, 22.318], [9.518, 10.34, 21.837], [5.97, 5.299, 19.685], [6.019, 7.814, 22.026], [2.519, 10.341, 21.834], [9.519, 6.335, 23.409], [9.518, 1.093, 23.418], [2.519, 6.336, 23.409], [0.723, 4.016, 20.201], [9.366, 5.381, 19.704], [0.769, 2.237, 23.833], [9.679, 10.471, 19.78], [6.019, 1.089, 23.416], [4.256, 1.15, 19.842], [9.706, 0.767, 16.53], [0.756, 9.086, 20.141], [9.468, 4.266, 18.056], [0.774, 6.41, 19.283], [6.34, 1.611, 18.644], [3.672, 9.585, 15.454], [9.518, 2.562, 22.023], [4.273, 10.293, 23.79], [4.246, 6.316, 19.184], [4.27, 5.04, 23.779], [8.575, 9.728, 15.806], [2.464, 1.453, 18.247], [9.286, 1.638, 18.636], [0.714, 8.06, 18.041], [9.52, 5.089, 21.821], [6.018, 2.561, 22.022], [7.768, 3.676, 22.304], [2.52, 7.815, 22.026], [4.279, 3.923, 20.186], [4.352, 2.543, 18.372], [2.519, 1.091, 23.416], [7.819, 9.643, 20.106], [0.769, 7.481, 23.838], [3.611, 4.287, 13.184], [0.032, 5.312, 15.947], [6.962, 9.762, 12.617], [1.542, 5.872, 13.765], [0.037, 1.666, 12.958], [1.245, 3.676, 9.543], [1.386, 4.153, 11.774], [4.234, 1.762, 16.484], [0.84, 0.108, 15.321], [0.524, 2.329, 16.669], [1.683, 7.197, 16.586], [9.877, 5.834, 12.073], [4.325, 7.816, 17.107], [6.161, 0.09, 15.784], [1.342, 8.241, 14.379], [7.135, 7.504, 13.17]]}, "structure_after_r2SCAN": {"cell_angstrom": [10.5, 10.5, 29.0], "elements": "O Si Si O Si Si O O O O O O O O Si Si O Si O O Si O Si O O O O O O O O O Si Si Si Si O Si O O O O O O O O O Si Si Si O O Si O Si Si Si O O Si O Si O O O O O O O O Si O O O O Hf O Hf Hf O O Hf O O Hf O O O O O O O O O Hf O O O O Hf Hf O Hf Hf Hf O O Hf O Hf O O Hf Hf Hf O Hf O Hf Hf O Hf O O O O O O O O O O O O Hf O O Hf O O Hf Hf O O Ba Sr O O Ba Sr O O O O O O Sr Sr Sr Sr", "tags": "0011110101001001111010101000011110000011100111111000010001011110000010012121122121112112222211121212122112222122222112121111111221211112222112121111111111111111", "positions_angstrom": [[3.792, 8.636, 7.549], [7.759, 6.128, 5.816], [9.719, 1.155, 9.363], [4.772, 6.25, 12.182], [10.404, 8.792, 8.772], [2.292, 9.047, 10.649], [2.529, 9.743, 5.62], [3.966, 5.432, 9.75], [0.84, 8.974, 7.423], [9.612, 7.4, 8.736], [9.82, 1.981, 7.951], [0.315, 0.647, 5.931], [0.823, 8.76, 10.086], [5.934, 2.507, 5.525], [5.158, 8.145, 8.29], [6.007, 0.342, 11.751], [8.022, 3.931, 11.666], [3.248, 0.83, 8.97], [4.486, 0.715, 12.195], [5.305, 6.587, 7.908], [8.091, 8.327, 15.631], [7.894, 6.068, 7.427], [2.952, 1.082, 11.87], [7.062, 10.428, 5.479], [6.276, 2.859, 9.777], [6.581, 5.103, 5.367], [7.075, 1.338, 7.677], [5.059, 8.904, 5.242], [7.426, 7.683, 5.407], [5.087, 7.967, 9.904], [2.875, 7.602, 11.015], [6.113, 0.28, 10.09], [8.448, 5.405, 11.048], [0.003, 4.905, 5.954], [1.467, 10.311, 6.704], [2.9, 5.617, 5.749], [6.392, 8.9, 7.547], [5.436, 4.038, 5.833], [10.179, 4.311, 13.832], [9.202, 4.876, 9.653], [8.471, 1.708, 10.232], [0.161, 3.307, 5.801], [8.515, 2.015, 5.628], [7.277, 6.367, 10.733], [2.137, 10.114, 11.883], [0.469, 1.531, 10.245], [3.028, 1.772, 10.297], [7.376, 2.646, 10.965], [6.079, 1.448, 8.952], [7.073, 1.446, 6.059], [10.377, 5.223, 7.553], [4.625, 1.343, 8.257], [3.629, 8.592, 5.913], [9.081, 7.779, 14.437], [6.535, 8.962, 5.908], [9.963, 1.967, 6.331], [4.356, 5.309, 8.172], [2.33, 2.091, 12.905], [9.2, 5.596, 5.233], [0.336, 5.323, 12.763], [3.227, 9.852, 9.599], [4.294, 6.78, 10.776], [9.457, 10.099, 8.932], [1.372, 5.433, 5.281], [4.016, 4.548, 5.162], [2.956, 5.472, 7.374], [5.168, 4.098, 7.448], [2.117, 0.875, 7.778], [8.951, 7.796, 16.984], [3.246, 7.139, 5.341], [9.157, 5.873, 8.406], [6.799, 1.749, 12.172], [3.728, 7.902, 23.386], [1.794, 4.555, 17.654], [0.23, 10.716, 23.341], [5.375, 10.702, 19.141], [3.674, 9.587, 19.742], [0.23, 4.096, 21.851], [3.73, 9.348, 21.864], [6.59, 7.772, 15.421], [5.482, 5.511, 21.37], [2.02, 5.702, 19.226], [5.466, 4.535, 17.568], [1.803, 10.02, 17.521], [3.729, 4.096, 21.854], [7.268, 4.282, 19.65], [7.546, 2.372, 15.842], [5.482, 10.761, 21.38], [0.229, 5.462, 23.326], [7.227, 10.716, 23.341], [7.232, 5.463, 23.326], [1.98, 5.51, 21.37], [7.123, 6.793, 19.132], [9.628, 10.26, 17.529], [2.081, 10.973, 19.32], [7.227, 2.658, 23.382], [5.195, 10.008, 17.37], [7.227, 7.903, 23.385], [0.304, 1.633, 19.602], [5.478, 6.758, 22.956], [1.996, 0.984, 15.972], [3.727, 2.656, 23.384], [0.23, 9.35, 21.867], [0.27, 3.103, 18.173], [7.235, 3.352, 17.59], [1.98, 2.981, 21.569], [8.98, 8.235, 21.575], [7.229, 9.349, 21.865], [8.978, 10.762, 21.385], [5.457, 5.719, 19.239], [5.478, 8.235, 21.573], [1.979, 10.762, 21.382], [8.978, 6.757, 22.956], [8.978, 1.514, 22.965], [1.979, 6.758, 22.956], [0.195, 4.42, 19.768], [8.839, 5.805, 19.264], [0.229, 2.658, 23.381], [9.133, 10.919, 19.355], [5.479, 1.511, 22.963], [3.808, 1.577, 19.438], [9.117, 1.061, 16.111], [0.227, 9.531, 19.719], [9.006, 4.63, 17.624], [0.232, 6.843, 18.956], [5.837, 2.042, 18.176], [3.041, 10.106, 15.083], [8.978, 2.983, 21.571], [3.733, 10.714, 23.338], [3.727, 6.722, 18.771], [3.73, 5.462, 23.327], [7.98, 9.993, 15.508], [2.035, 2.02, 17.896], [8.73, 2.043, 18.169], [0.21, 8.518, 17.75], [8.98, 5.51, 21.369], [5.477, 2.982, 21.57], [7.228, 4.097, 21.852], [1.98, 8.236, 21.574], [3.702, 4.313, 19.675], [3.93, 2.969, 17.962], [1.979, 1.513, 22.964], [7.287, 10.058, 19.667], [0.229, 7.902, 23.385], [3.28, 4.466, 13.528], [-0.24, 5.783, 15.762], [6.527, 9.654, 12.603], [1.324, 6.3, 13.587], [-0.278, 2.059, 12.839], [1.277, 3.737, 9.542], [1.194, 4.469, 11.68], [3.659, 2.323, 15.998], [0.228, 0.411, 14.885], [0.145, 2.477, 16.242], [1.289, 7.651, 16.366], [9.586, 6.083, 11.981], [3.704, 8.331, 16.833], [5.588, 0.425, 15.229], [1.004, 8.683, 14.104], [6.968, 7.406, 12.984]]}, "run_times": ["melt and quench of 2 cells with the learned potential PET-MAD, 64 runs (160 atoms): 2,636 to 7,212 s each on 4 vCPUs (AMD EPYC, Intel Xeon).", "r²SCAN relaxation, 127 runs (160 atoms): 93 to 1,221 s each on 16 vCPUs (AMD EPYC, Intel Xeon).", "HSE06 single point, 4 runs (160 atoms): 686 to 1,504 s each on 16 vCPUs (AMD EPYC, Intel Xeon)."]}